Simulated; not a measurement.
{"formula": "Y6PtCu2", "space_group": "Immm", "property": "optical response and colour of a metal", "method": {"name": "r²SCAN", "program": "dft", "known_error": "In our tests on 21 metals, its reflectance near 633 nm missed the measured one by 4 percentage points in the median, but by 19 to 28 in copper, TiN and AuAl₂, and in an earlier test by 38 in VN."}, "notes": ["The spectrum is that of independent particles, without local fields or spin–orbit coupling. The free electrons' damping isn't calculated, but taken as 0.1 eV. The transitions between bands are smeared by 0.1 eV, and their lifetimes, which would smooth peaks and dips, are left out.", "A reflectance is a flat surface's at normal incidence, and the colour is that of its mirror reflection in daylight. They and ε are means over polarisations. The film is free-standing and has that mean ε, and the sunlight is AM1.5G. The sphere is far smaller than the wavelength, and a value for a range is a mean over photon energy.", "r²SCAN puts the filled d bands of Cu too high, so any transitions from them begin too low, in a true metal by some tenths of an eV.", "The lowest plasmon is taken as the first energy at which ε₁ rises through zero with an ε₂ under 2, or under 5 if that zero is sharp. The strongest peak of energy loss can lie far higher. Over 8 eV ε₁ often grazes zero, so the plasmon can be many eV wide, and another zero could have counted. Its energy hasn't been tested against measurement."], "structure": {"cell": {"a": 9.656, "b": 9.616, "c": 9.615}, "sites": [["Y", "8l", 0, 0.3004, 0.3285], ["Y", "8m", 0.1836, 0, 0.255], ["Y", "8n", 0.1756, 0.2627, 0], ["Pt", "2a", 0, 0, 0], ["Pt", "2c", 0.5, 0.5, 0], ["Cu", "4e", 0.3539, 0, 0], ["Cu", "4j", 0.5, 0, 0.3809]], "relaxed_in": "r²SCAN", "starting_structure": "a calculated one from the Alexandria database"}, "values": {"unscreened_plasma_energy_of_free_electrons_eV": 1.84, "least_unscreened_plasma_energy_over_polarisations_eV": 1.61, "polarisation_of_plasmon_and_onset": "along c", "lowest_plasmon_eV": 12.22, "interband_onset_eV": null, "reflectance_percent": {"450 nm": 55, "550 nm": 59, "633 nm": 58, "650 nm": 58}, "permittivity_at_633_nm": {"ε1": -3.9, "ε2": 21}, "interband_ε2": {"0.5 eV": 62, "0.75 eV": 42, "1 eV": 31, "1.25 eV": 28, "1.5 eV": 27, "2 eV": 20, "3 eV": 6.8, "5 eV": 6.2}, "plasmonic_quality_−ε1/ε2_at_633_nm": 0.19, "colour_CIELAB": {"L*": 81, "a*": -2, "b*": 3, "C*": 3}, "sunlight_absorbed_by_an_opaque_piece_percent": 42, "daylight_through_a_10_nm_film_percent": 25, "width_of_hyperbolic_range_eV": 0.0, "absorption_of_a_small_sphere_in_water_um2_per_um3": {"400 to 700 nm": 22, "700 to 1350 nm": 5.2}, "mean_interband_ε2_from_800_to_2500_nm": 35}, "ground_state": {"method": "r²SCAN", "program": "dft", "energy_above_hull_meV_per_atom": 55, "magnetic_order": "none"}, "notes_on_the_results": {"notes": ["The free electrons' plasma energy is 1.84 eV (1.6 along a, 1.8 along b and 2.1 along c). The plasmon is given for light polarised along c, where the crystal conducts best. That polarisation's ε₁ first rises through zero at 0.97 eV, but with an ε₂ of 34 that is too damped to count as a plasmon. The lowest zero that is sharp, or has little loss, is the plasmon at 12.22 eV.", "For light polarised along c, the ε₂ of the transitions between bands is already over 1 at 0.3 eV, the lowest energy that is looked at, so no onset is given. A clear window, in which it stays under 1 just above the plasmon, is looked for only where the plasmon lies under 5 eV.", "At 633 nm, depending on the polarisation, it reflects 59% along a, 55% along b and 60% along c, a contrast of 5 points.", "The absorption of a small sphere of it in water has no strong, clear peak between 0.5 and 5 eV, but rises to 77 μm² per μm³ by 5 eV. The sphere's plasmon needs ε₁ near −3.5 and a small ε₂.", "From 0.3 eV, the lowest energy that is looked at, to 0.96 eV, ε₁ is negative for one polarisation and positive for another, and that is the widest of several such stretches. But to count as hyperbolic it has to be larger in size than ε₂ in both, and no such range is 0.05 eV wide. Within that stretch it comes nearest at 0.44 eV, where ε is 16 + 71i along a, −17 + 64i along b and −20 + 89i along c."]}, "run_times": {"this_property": ["r²SCAN single point with independent-particle optics (18 atoms, 192 k-points, 317 bands, k·p interpolation between the k-points): 3.1 min on 16 vCPUs (Intel Xeon)."]}}